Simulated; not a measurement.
{"formula": "Y2(SO4)3", "space_group": "Pbcn", "property": "orbital make-up of the electronic states", "method": {"name": "r²SCAN, with Löwdin's projections of the states", "program": "our DFT code", "known_error": "In our tests on 61 crystals, our DFT code and VASP agreed within 0.05 eV on a centre and 1 point on a share nine times in ten, but another choice of orbitals often changes a share by 10 to 60% of itself, and typically moves a centre by 0.1 eV, or by 0.3 for an early metal's d and 0.7 for a metal's p."}, "notes": ["Our DFT code projects the states on free atoms' orbitals, made orthogonal by Löwdin's method, and our own script averages over energy, so counts and shares are approximate.", "A shell's centre is the mean energy of the middle 80% of its filled states, over all its element's atoms, and its marks are the means around their 10% and 90% points. Its count includes its share of the bonds, so a formally empty shell has one too.", "What a shell has below the lowest energy that is counted, as in the 2s bands of N, O and F, is left out, so its count can be short.", "Energies are from the valence-band top, and states are counted down to −12 eV. A shell may have gaps between its marks, so its centre is a mean and needn't be a level. Weight in a distant band can pull a mark far out, and the centre too.", "The shares of the highest filled and the lowest empty state are means over any states that are degenerate with them. Those within 0.3 eV can differ, since a flatter band nearby can outweigh that state.", "The rest of the states lies in shells that aren't named, such as most elements' outer s, or in no orbital, as between the atoms. Most metals' empty p shells aren't projected on, so their neighbours' counts and shares take in part of that weight.", "The d shell of Y is wide enough to take in part of the neighbours' states, so its weight in the filled states can be too high.", "The remaining notes are on the crystal's structure and ground state.", "The gap in r²SCAN is typically 20 to 30% too narrow, by our tests."], "structure": {"cell": {"a": 12.822, "b": 9.248, "c": 9.335}, "sites": [["Y", "8d", 0.1177, 0.2494, 0.037], ["S", "4c", 0, 0.9667, 0.25], ["S", "8d", 0.1459, 0.3943, 0.3871], ["O", "8d", 0.0413, 0.3377, 0.4203], ["O", "8d", 0.0574, 0.1255, 0.8512], ["O", "8d", 0.0751, 0.058, 0.1722], ["O", "8d", 0.1472, 0.4477, 0.9057], ["O", "8d", 0.1733, 0.3595, 0.2378], ["O", "8d", 0.222, 0.3279, 0.4853]], "relaxed_in": "r²SCAN", "starting_structure": "a calculated one from the Materials Project"}, "values": {"filled_shells": {"Y 4d": {"electrons_per_atom": 1.1, "centre_eV": -4.02, "lower_mark_eV": -8.3, "upper_mark_eV": -0.6}, "S 3p": {"electrons_per_atom": 1.2, "centre_eV": -6.07, "lower_mark_eV": -6.6, "upper_mark_eV": -3.7}, "O 2p": {"electrons_per_atom": 4.9, "centre_eV": -2.67, "lower_mark_eV": -6.6, "upper_mark_eV": -0.3}}, "shares_within_0.3_eV_of_the_valence_band_top_percent": {"O 2p": 99, "the rest": 1}, "shares_within_0.3_eV_of_the_conduction_band_bottom_percent": {"Y 4d": 79, "S 3p": 8, "O 2p": 5, "the rest": 7}, "shares_of_the_highest_filled_state_percent": {"O 2p": 99, "the rest": 1}, "shares_of_the_lowest_empty_state_percent": {"Y 4d": 64, "S 3p": 7, "O 2p": 4, "the rest": 25}}, "ground_state": {"method": "r²SCAN", "program": "our DFT code", "energy_above_hull_meV_per_atom": 0, "magnetic_order": "none"}, "run_times": {"this_property": ["Our DFT code, r²SCAN single point with density of states (68 atoms, 3×3×3 k-mesh, 180-point k-mesh for the density of states): 3.2 min on 16 vCPUs (AMD EPYC)."]}}